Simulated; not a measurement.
{"material": "amorphous Ti₀.₉Ta₀.₁O₂.₀₅ on InAlAs₂", "family": "amorphous insulators on silicon, germanium and other cubic channels", "design": {"channel": "InAlAs2", "host": "Ti", "guest": "Ta", "share": 0.1, "nitrogen": 0}, "what": "band alignment of amorphous Ti₀.₉Ta₀.₁O₂.₀₅ and InAlAs₂(001), as the mean of 10 stacks", "method": "A stack is periodic, with two abrupt interfaces on InAlAs₂(001), and has no native oxide, interlayer or hydrogen. No fixed charge is added. Both of the channel's faces end in Al and In. The insulator has just enough extra anions to take the electrons of the faces' cut bonds. The channel is an unstrained, ordered cell of eight atoms, and not a random alloy. The insulator was melted and quenched between the faces by the learned potential PET-MAD, with every mass set to 25 u, under restraints that keep the channel whole, its back bonds free of anions, the anions apart and the film unpolarised. Then r²SCAN relaxed it for up to about eight steps at one k-point, with the channel's inner planes held, and lined up the two sides by the potentials at their atoms. The insulator's edges are medians over 6 cells of the glass alone, which PET-MAD quenched and r²SCAN relaxed. They are from PBE0 with 1/ε∞ of exact exchange, in one snapshot of PET-MAD's zero-point and 300 K vibrations. The channel's edges are HSE06's at r²SCAN's lattice, with the valence edge raised as spin–orbit coupling raises r²SCAN's. The code is our DFT code, but for the channel's lattice and spin–orbit shift and the glass's ε∞, which are VASP's. VASP is version 6.6.1, in our patched build r9 for the channel, and our patched build r10 for the permittivity. Stacks and cells of the glass are tested by their structures, with limits of our own, and those that fail are left out of the means. A stack fails if no chain of bonds leads through its insulator, if it holds a molecule of N₂, or if it partly crystallised. A cell of the glass fails for either of the last two reasons, and also counts as partly crystallised if neighbouring cations' bond-order vectors q₆ overlap by over 0.5 on average. One with a bond between two anions is also run in r²SCAN on 2×2×2 k-points, and fails unless it has a gap of at least 0.5 eV there. Any that fail several tests are counted under only one. The method's own check against measurements was made without these tests. In 4 of the 6 cells of the glass that count, the conduction edge passes over a different number of empty levels in the snapshot than at rest, so its shift with the vibrations is partly a change of level. PET-MAD gives forces in two ways, as the gradient of its energy and by a quicker direct prediction, which needn't agree with it. The glass alone was quenched with the gradient. The stacks, and the glasses in the method's own check against measurements, were quenched with the direct forces. On average, the middles of the stacks' films are 89% as dense as the glass. The optical permittivity is from r²SCAN in VASP.", "check_against_measurements": {"summary": "This method failed its check, against internal photoemission from one group on 12 channels and photoemission from seven groups on silicon. Between channels, a change in the insulator's conduction edge over the channel's valence edge was 0.68 eV off (root mean square), where 0.5 was allowed and predicting no change gives 0.70. A change of insulator was 0.69 eV off for electrons, against 0.64, and 0.87 for holes, against 0.92. Without silica, both were about twice as far off as predicting no change. Against internal photoemission, the conduction edges of insulators other than silica lay 0.5 eV too low on silicon, on average, and 0.5 eV too high on germanium. Barriers for holes were 0.7 eV too high on average, and Al₂O₃'s and HfO₂'s on silicon 0.9 to 2.3 eV too high. Nine of the alloy channels weren't compared, SiGe among them. The channel's gap, which the barrier for electrons subtracts, is unchecked, as are the density, the permittivity and the bonds.", "properties": {}}, "caveats": ["The potential feels no long-range field, and it sets where the ions near the interface end up, and so the interface's dipole. Melting eight pairs again in r²SCAN moved their mean barriers by up to 0.7 eV, and the standard errors leave that out.", "A stack has a gap if r²SCAN gives it over 0.3 eV at its one k-point. The others are averaged in, and the mean is unsound if they are the majority.", "By our own rule, a cell is partly crystallised if its cations' strongest Bragg peak is over half a perfect crystal's. Glassy ones have 0.15 to 0.4 of it, and some lie between.", "The hybrid's gaps of these glasses can miss those of real films by about 2 eV either way. Silica's is 9.9 eV against a measured 8.9 (Afanas'ev and Stesmans, 2000)."], "percent_of_stacks_with_a_gap": 100.0, "channel_gap_ev": 1.361, "values": {"electron_barrier_ev": 0.412, "hole_barrier_ev": 3.044, "insulator_gap_ev": 4.817, "density_g_cm3": 3.659, "optical_permittivity": 4.403}, "standard_errors_of_sampling": {"electron_barrier_ev": 0.116, "hole_barrier_ev": 0.122, "insulator_gap_ev": 0.173, "density_g_cm3": 0.087, "optical_permittivity": 0.13}, "standard_deviation_between_stacks_ev": 0.238, "with_the_glass_edges_from": {"r2scan": {"electron_barrier_ev": -0.251, "hole_barrier_ev": 2.391}, "hse06": {"electron_barrier_ev": 0.296, "hole_barrier_ev": 3.046}, "dielectric_dependent_pbe0_at_rest": {"electron_barrier_ev": 0.605, "hole_barrier_ev": 3.333}}, "tests_of_the_structures": {"stacks": {"calculated": 10, "passed": 10}, "cells_of_the_glass": {"calculated": 6, "passed": 6}}, "definitions": "The barrier for holes is the channel's valence edge less the insulator's, and that for electrons is the insulator's conduction edge less the channel's. By our own rule, the glass's valence edge passes over one filled level for every 20 anions, which in oxides usually puts it 0.2 to 0.7 eV under the highest, and with nitrogen can put it further. Its conduction edge passes over up to as many empty levels that are spread over fewer than ten atoms.", "run_times": ["r²SCAN and HSE06 on the channel's crystal in our DFT code (8 atoms): 322 s on 16 vCPUs (Intel Xeon).", "melt and quench of the insulator on the channel with PET-MAD, 10 runs (234 atoms): 878 to 1,435 s each on 16 vCPUs (AMD EPYC, Intel Xeon).", "r²SCAN relaxation of the stack in our DFT code, 10 runs (234 atoms): 280 to 949 s each on 16 vCPUs (Intel Xeon).", "melt, quench and vibrations of the glass with PET-MAD, on its energy's gradient, 6 runs (107 atoms): 3,656 to 4,447 s each on 4 vCPUs (AMD EPYC).", "r²SCAN relaxation of the glass in our DFT code, 6 runs (107 atoms): 217 to 1,549 s each on 16 vCPUs (AMD EPYC, Intel Xeon).", "levels of the glass in our DFT code, once with HSE06 and twice with dielectric-dependent PBE0, 6 runs (107 atoms): 373 to 1,463 s each on 16 vCPUs (AMD EPYC, Intel Xeon)."]}